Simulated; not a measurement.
{"formula": "CsK2PuI6", "space_group": "R3", "property": "relaxed structure and formation energy", "method": {"name": "r²SCAN+rVV10", "program": "dft", "known_error": "On compounds of Pa to Cm in our tests, with or without rVV10, it missed over 50 measured formation enthalpies by 0.07 to 0.08 eV per atom and 147 volumes by 2.2% on average."}, "notes": ["A learned potential took the relaxation's first steps, and DFT finished it. No distortion of lower symmetry was looked for, except any that an order of spins or orbitals brings, so the crystal may be unstable against one.", "The values with spin–orbit coupling rest on a further run, with no atom moved and the spins started along c. All the others leave it out. With Pa to Cm we haven't tested the coupling's effect on the formation energy against measurement, and it can differ much between functionals and between programs.", "The hull is built from a list of measured and predicted phases of these elements, in the same method. Most of those were relaxed by a learned potential and then loosely by DFT, which in a few left the potential's cell as it was.", "In our tests the cohesive energies of Th to Cm missed by up to 1 eV per atom.", "The density takes Pu's mass number as 244.", "A label such as K1 counts that element's sites, in the structure's order.", "The formation energy is relative to bcc Cs, bcc K, distorted δ-Pu (not its usual form, antiferromagnetic in r²SCAN+rVV10, unlike the real metal) and solid I₂.", "Our list of phases has no other structure of this formula, so none was compared.", "A partly filled 5f shell has several states in r²SCAN, and a calculation can end in one that is up to 0.1 eV per atom above the lowest, with another gap and another ranking of the magnetic orders.", "The moments on plutonium are the spins alone, without the orbital moment, which opposes the spin and is usually as large or larger. The real moments on plutonium, and their order, may be quite different, or they may vanish. With five 5f electrons plutonium's real moment is about 1 μB at most, and with six it is zero, so a larger spin here doesn't mean a larger real moment.", "Plutonium has no stable isotope, so this crystal is radioactive.", "With spin–orbit coupling a gap in r²SCAN+rVV10 is usually too narrow, so it needn't be nearer the real one than the gap without.", "r²SCAN+rVV10 can choose the wrong magnetic order, or give one to a crystal that really has none."], "caution": "Some of these results are doubtful; see the notes after them.", "structure": {"cell": {"a": 8.685, "c": 22.806}, "sites": [["Cs", "3a", 0, 0, 0], ["K", "3a", 0, 0, 0.1985], ["K", "3a", 0, 0, 0.7246], ["Pu", "3a", 0, 0, 0.5253], ["I", "9b", 0.0508, 0.3605, 0.114], ["I", "9b", 0.0829, 0.7165, 0.2779]], "relaxed_in": "r²SCAN+rVV10", "before_relaxation": {"source": "a calculated one from the Alexandria database", "space_group": "R3", "cell": {"a": 8.832, "c": 23.866}, "sites": [["Cs", "3a", 0, 0, 0], ["K", "3a", 0, 0, 0.196], ["K", "3a", 0, 0, 0.7135], ["Pu", "3a", 0, 0, 0.5166], ["I", "9b", 0.0503, 0.3632, 0.11], ["I", "9b", 0.0741, 0.6944, 0.2661]]}}, "values": {"formation_energy_eV_per_atom": -1.572, "energy_above_hull_meV_per_atom": 60, "cohesive_energy_eV_per_atom": 3.08, "band_gap_eV": 1.04, "gap_is_direct": true, "least_direct_gap_eV": 1.04, "density_g_per_cm3": 4.07, "volume_Å3_per_atom": 49.66, "magnetic_order": "ferromagnetic", "kind_of_order_is_decided_in_this_method": false, "net_moment_μB_per_formula_unit": 5.0, "formation_energy_with_spin_orbit_eV_per_atom": -1.546, "band_gap_with_spin_orbit_eV": 0.91, "dimensions_of_bonding": 3, "is_polar": true, "nearest_neighbours_Å": {"Pu–I": 3.11, "K–I": 3.41, "Cs–I": 3.7}, "neighbours": {"Cs": "6 I (3 at 3.70 and 3 at 3.92 Å) [CsI₆ octahedron, angles 81 to 109°]", "K1": "6 I (3 at 3.41 and 3 at 3.51 Å) [KI₆ octahedron, angles 75 to 100°]", "K2": "6 I (3 at 3.47 and 3 at 3.54 Å) [KI₆ octahedron, angles 73 to 107°]", "Pu": "6 I (3 at 3.11 and 3 at 3.12 Å) [PuI₆ octahedron, angles 85 to 100°]", "I1": "1 Pu at 3.12 Å, 2 K at 3.47 and 3.51 Å and 1 Cs at 3.92 Å", "I2": "1 Pu at 3.11 Å, 2 K at 3.41 and 3.54 Å and 1 Cs at 3.70 Å"}, "lowest_mixture_of_other_formulas": [{"formula": "Cs2PuI5", "space_group": "Pnma", "share_of_atoms": 0.4, "formation_energy_eV_per_atom": -1.646, "structure_is_from": "Alexandria"}, {"formula": "K2PuI5", "space_group": "Pnma", "share_of_atoms": 0.4, "formation_energy_eV_per_atom": -1.586, "structure_is_by_analogy": true}, {"formula": "KI", "space_group": "Fm-3m", "share_of_atoms": 0.2, "formation_energy_eV_per_atom": -1.693, "structure_is_from": "the Materials Project"}], "energy_above_that_mixture_meV_per_atom": 60}, "notes_on_the_results": {"notes": ["The magnetic order is undecided, since the lowest states are too close to rank with confidence.", "A distortion to a lower symmetry shifts atoms by up to 0.05 Å, which is averaged out in the structure that is given.", "The band gap is direct, at the zone-boundary point k = (0.5, 0, 0.5). Both edges of the gap belong to the majority spin. The conduction bands are as low at the zone-boundary point k = (0, 0.5, 1), to within 0.01 eV. r²SCAN puts the filled 5f levels of plutonium too high and the empty ones too low, so the real gap may be much wider than r²SCAN's, as it was by 1.5 to 2 eV in our tests of three dioxides. Here k is in the reciprocal axes of the conventional cell."]}, "run_times": {"relaxation_and_ground_state": ["The learned potential PET-OMat, first guess at the structure, which DFT may not use (10 atoms): 10 s on 4 vCPUs (AMD EPYC).", "r²SCAN+rVV10 single point, 3 runs (10 atoms, spin-polarised): from 1.7 min (3×3×3 k-mesh, light settings) to 4.0 min (25 k-points) on 4 vCPUs (Intel Xeon), summing to 7.5 min.", "r²SCAN+rVV10 single point, 6 runs (spin-polarised): from 1.9 min (20 atoms, 16 k-points, light settings) to 14 min (10 atoms, 100 k-points) on 16 vCPUs, summing to 33 min.", "r²SCAN+rVV10 relaxation, 4 runs (spin-polarised): from 3.9 min (10 atoms, 98 k-points, 2 steps) to 37 min (20 atoms, 12 k-points, 13 steps) on 16 vCPUs (Intel Xeon), summing to 58 min.", "r²SCAN+rVV10 relaxation, 3 runs (20 atoms, spin-polarised): from 33 min (54 k-points, 2 steps) to 54 min (54 k-points, 3 steps) on 32 vCPUs (Intel Xeon), summing to 2.1 h.", "r²SCAN+rVV10 relaxation, with its SCF unconverged, 3 runs (20 atoms, spin-polarised): from 10 min to 23 min (both of those: 54 k-points) on 16 vCPUs, summing to 45 min.", "r²SCAN+rVV10 single point with band energies, 3 runs (10 atoms, spin-polarised): from 6.9 min (3×3×3 k-mesh, bands at 15 k-points) to 15 min (100 k-points, bands at 77 k-points) on 16 vCPUs (Intel Xeon), summing to 36 min.", "r²SCAN+rVV10+SOC single point with band energies, 2 runs (10 atoms, 3×3×3 k-mesh): 15 min (bands at 15 k-points) and 33 min (with a search for the band edges over many further k-points) on 16 vCPUs.", "Together these used 128 vCPU-hours."]}}